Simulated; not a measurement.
{"formula": "C10H7Br2NO3S", "space_group": "P-1", "property": "relaxed structure and formation energy", "method": {"name": "r²SCAN+rVV10", "program": "dft", "known_error": "On molecular and organic crystals with hydrogen in our tests, none with a Hubbard U, it put 14 formation energies 0.1 eV per atom below their measured enthalpies, and made volumes 5% too small, on average. Its competing phases and elements may have used any of our builds. Put on one zero, their energies agreed within 0.13 meV per atom in nine of ten, but about one magnetic run in fifty ended in another state."}, "notes": ["The hull is built from a list of measured and predicted phases of these elements, in the same method. Most of those were relaxed by a learned potential and then loosely by DFT, which in a few left the potential's cell as it was.", "The formation energy leaves out zero-point energy, which matters with so much hydrogen.", "The cohesive energy is relative to free atoms, and not to free molecules.", "An organic compound can lie far above the hull and still keep, since its bonds change only over high barriers.", "The groups are judged by their atoms' distances, and leave out bonds to metals.", "A label such as C1 counts that element's sites, in the structure's order.", "The formation energy is relative to graphite, H₂ molecules, O₂ molecules, N₂ molecules, orthorhombic S₈ and solid Br₂.", "Our list of phases has no other structure of this formula, so none was compared.", "In a crystal of molecules, the gap in r²SCAN+rVV10 was typically 35 to 45% narrower than by G₀W₀ in our tests."], "structure": {"cell": {"a": 4.724, "b": 7.22, "c": 18.086, "alpha": 88.13, "beta": 89.3, "gamma": 72.58}, "sites": [["C", "2i", 0.0149, 0.4218, 0.3161], ["C", "2i", 0.0972, 0.72, 0.707], ["C", "2i", 0.1511, 0.7951, 0.7777], ["C", "2i", 0.1612, 0.2517, 1.0035], ["C", "2i", 0.1964, 0.7373, 0.5811], ["C", "2i", 0.2165, 0.8103, 0.649], ["C", "2i", 0.2377, 0.0818, 0.8831], ["C", "2i", 0.3079, 0.2376, 0.9277], ["C", "2i", 0.3431, 0.9528, 0.6803], ["C", "2i", 0.396, 0.0504, 0.8103], ["H", "2i", -0.0005, 0.1138, 0.8732], ["H", "2i", 0.0807, 0.6984, 0.0006], ["H", "2i", 0.2206, 0.1106, 0.0327], ["H", "2i", 0.2255, 0.3527, 0.0385], ["H", "2i", 0.2355, 0.3775, 0.8974], ["H", "2i", 0.2998, 0.942, 0.9137], ["H", "2i", 0.4516, 0.7972, 0.0663], ["O", "2i", 0.0975, 0.7465, 0.8394], ["O", "2i", 0.4057, 0.8826, 0.2071], ["O", "2i", 0.4522, 0.0653, 0.6493], ["N", "2i", 0.3023, 0.9358, 0.759], ["S", "2i", 0.0274, 0.556, 0.5895], ["Br", "2i", 0.1852, 0.5853, 0.263], ["Br", "2i", 0.3324, 0.8003, 0.4899]], "relaxed_in": "r²SCAN+rVV10", "before_relaxation": {"source": "a measured one from the Crystallography Open Database", "space_group": "P-1", "cell": {"a": 4.812, "b": 7.383, "c": 18.444, "alpha": 88.81, "beta": 88.83, "gamma": 74.37}, "sites": [["C", "2i", 0.0196, 0.4153, 0.3185], ["C", "2i", 0.0933, 0.7233, 0.7037], ["C", "2i", 0.1373, 0.8033, 0.7734], ["C", "2i", 0.175, 0.2473, 0.9969], ["C", "2i", 0.1943, 0.739, 0.5811], ["C", "2i", 0.2091, 0.81, 0.6477], ["C", "2i", 0.2304, 0.089, 0.8782], ["C", "2i", 0.3065, 0.2382, 0.9215], ["C", "2i", 0.3361, 0.9584, 0.6775], ["C", "2i", 0.3809, 0.058, 0.8056], ["H", "2i", 0.0235, 0.1241, 0.871], ["H", "2i", 0.032, 0.715, 0.0062], ["H", "2i", 0.235, 0.126, 0.0201], ["H", "2i", 0.237, 0.337, 0.0248], ["H", "2i", 0.2366, 0.3591, 0.8971], ["H", "2i", 0.2799, 0.9716, 0.9058], ["H", "2i", 0.4853, 0.7892, 0.0752], ["O", "2i", 0.0743, 0.7627, 0.8333], ["O", "2i", 0.4298, 0.8729, 0.2118], ["O", "2i", 0.446, 0.0644, 0.6479], ["N", "2i", 0.2849, 0.9448, 0.7552], ["S", "2i", 0.0277, 0.5602, 0.5891], ["Br", "2i", 0.1963, 0.5736, 0.2671], ["Br", "2i", 0.3309, 0.8007, 0.4916]]}}, "values": {"formation_energy_eV_per_atom": -0.198, "energy_above_hull_meV_per_atom": 297, "cohesive_energy_eV_per_atom": 4.9, "band_gap_eV": 2.81, "gap_is_direct": false, "least_direct_gap_eV": 2.89, "density_g_per_cm3": 2.15, "volume_Å3_per_atom": 12.25, "magnetic_order": "none", "covalent_groups_of_non_metals_per_formula_unit": {"C10H7Br2NO3S": 1}, "dimensions_of_bonding": 0, "is_polar": false, "nearest_neighbours_Å": {"C–H": 1.09, "C–O": 1.2, "C–C": 1.36, "C–N": 1.42, "C–S": 1.72, "C–Br": 1.85}, "neighbours": {"C1 and C5": "1 C at 1.36 to 1.37 Å, 1 S at 1.72 to 1.73 Å and 1 Br at 1.85 to 1.86 Å", "C2 and C6": "3 C at 1.36 to 1.47 Å", "C3, C9 and C10": "1 O at 1.20 to 1.21 Å, 1 N at 1.42 to 1.44 Å and 1 C at 1.46 to 1.50 Å", "C4": "3 H at 1.09 Å and 1 C at 1.52 Å", "C7 and C8": "2 H at 1.09 to 1.10 Å (104 to 106° apart) and 2 C at 1.50 to 1.52 Å (C–C–C 111 to 113°)", "H1, H2, H3, H4, H5, H6 and H7": "1 C at 1.09 to 1.10 Å", "O1, O2 and O3": "1 C at 1.20 to 1.21 Å", "N": "3 C (1 at 1.42 and 2 at 1.44 Å)", "S": "2 C at 1.72 and 1.73 Å (93° apart)", "Br1 and Br2": "1 C at 1.85 to 1.86 Å"}, "lowest_mixture_of_other_formulas": [{"formula": "C", "share_of_atoms": 0.375}, {"formula": "NH4Br", "space_group": "P-43m", "share_of_atoms": 0.25, "formation_energy_eV_per_atom": -0.6, "structure_is_from": "the Materials Project"}, {"formula": "(H3O)Br", "space_group": "R3m", "share_of_atoms": 0.208, "formation_energy_eV_per_atom": -0.827, "structure_is_from": "the Materials Project"}, {"formula": "CO2", "space_group": "Pa-3", "share_of_atoms": 0.125, "formation_energy_eV_per_atom": -1.384, "structure_is_from": "the Materials Project"}, {"formula": "S", "share_of_atoms": 0.042}], "energy_above_that_mixture_meV_per_atom": 297}, "measured": ["Measured at 293 K: a = 4.812 Å, b = 7.383 Å, c = 18.444 Å, α = 88.81°, β = 88.83° and γ = 74.37° (Warnan et al., Chemistry of Materials, 2014; COD 4001941). The relaxed volume is 6.8% smaller. In the measured cell, the relaxed fractional coordinates put every atom but H within 0.18 Å of its measured place, and every H within 0.28 Å. A measured place of H is often rough, above all where it was found with X-rays, which hardly see H and put it too near the atom that it is bonded to. One C atom's nearest O in the measured crystal lies at 1.18 Å, and in the relaxed one those two lie 1.21 Å apart. Either the calculation or the measurement may be at fault, since published coordinates are often much less sure than the cell.", "Measured: volume 13.14 Å³/atom (293 K, diffraction)."], "notes_on_the_results": {"notes": ["DFT reaches this structure both by itself and after a learned potential has taken the relaxation's first steps. No distortion of lower symmetry was looked for, except any that an order of spins or orbitals brings, so the crystal may be unstable against one.", "Its volume ends 7% smaller than in the measured structure from which it began. The calculation leaves out thermal and zero-point expansion.", "The strongest bonds, judged by their lengths, form separate C₁₀H₇O₃NSBr₂ groups, and the shortest contact between those is H–H at 2.26 Å. Between atoms other than H it is O–Br at 2.81 Å.", "No moments survive from a start with parallel spins.", "The band gap is indirect, from a point near k = (0.48, 0.17, −0.09) to Γ. The least direct gap lies at a point near k = (0.47, 0.15, −0.07). Here k is in the reciprocal axes of the conventional cell."]}, "run_times": {"relaxation_and_ground_state": ["The learned potential PET-MAD, first guess at the structure, which DFT may not use (48 atoms): 39 s on 4 vCPUs (AMD EPYC).", "r²SCAN+rVV10 single point, 2 runs (48 atoms, 18 k-points, spin-polarised): 8 to 12 s each on 16 vCPUs (AMD EPYC).", "r²SCAN+rVV10 relaxation, 4 runs (48 atoms): from 10 s (18 k-points, 2 steps) to 21 s (18 k-points, 13 steps) on 16 vCPUs (AMD EPYC), summing to 70 s.", "r²SCAN+rVV10 single point with band energies, 3 runs (48 atoms, 18 k-points): from 11 s (bands at 31 k-points) to 21 s (bands at 81 k-points) on 16 vCPUs (AMD EPYC), summing to 45 s.", "Together these used 39 vCPU-minutes."]}}